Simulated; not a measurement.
{"formula": "TaNbIr6", "space_group": "P4/mmm", "property": "electric field gradients and quadrupole couplings", "method": {"name": "r²SCAN", "program": "dft", "known_error": "These runs use's own PAW data, which differ from the ground state's."}, "notes": ["The gradients are for atoms at rest. Vzz is the tensor's principal value of largest size. A coupling is the size of eQVzz/h, for the isotope's tabulated quadrupole moment Q (Stone, IAEA, INDC(NDS)-0833, 2021). A site's number counts its element's sites in the structure's order.", "Spin–orbit coupling is left out, which can move the gradients at and beside Ta and Ir. In our tests it moved some heavy elements' by next to nothing, and Bi's in Bi₂Se₃ by over half."], "caution": "Some of these results are doubtful; see the notes after them.", "structure": {"cell": {"a": 5.513, "c": 3.9}, "sites": [["Ta", "1a", 0, 0, 0], ["Nb", "1c", 0.5, 0.5, 0], ["Ir", "2f", 0, 0.5, 0], ["Ir", "4k", 0.2501, 0.2501, 0.5]], "relaxed_in": "r²SCAN", "starting_structure": "a calculated one from the Alexandria database"}, "values": {"sites": {"Ta": {"Vzz_1e21_V_per_m2": null}, "Nb": {"Vzz_1e21_V_per_m2": null}, "Ir1": {"Vzz_1e21_V_per_m2": -1.61, "asymmetry": 0.34, "Vzz_axis": "along c", "isotope": "191Ir", "quadrupole_coupling_size_MHz": 31.8, "highest_NQR_line_MHz": 16.2}, "Ir2": {"Vzz_1e21_V_per_m2": -1.49, "asymmetry": 0.07, "Vzz_axis": "at right angles to c", "isotope": "191Ir", "quadrupole_coupling_size_MHz": 29.4, "highest_NQR_line_MHz": 14.7}}}, "ground_state": {"method": "r²SCAN", "program": "dft", "energy_above_hull_meV_per_atom": 6, "magnetic_order": "none"}, "notes_on_the_results": {"notes": ["In 10²¹ V/m², Vzz comes out as +0.05 (asymmetry 0.00) at Ta and −0.05 (asymmetry 0.00) at Nb. That isn't given as a value, since it changes much with the k-points.", "At Ir1, a coarser mesh of k-points changes the gradient by 11%.", "At Ir2, a coarser mesh of k-points changes the gradient by 17%.", "By Löwdin's projections in the DFT code, Ir1's d orbitals hold 7.90 electrons, and dxy + dx²−y² − (dxz + dyz)/2 − dz² is +0.03, with z along the axis of Vzz; Ir2's d orbitals hold 7.89 electrons, and dxy + dx²−y² − (dxz + dyz)/2 − dz² is +0.03, with z along the axis of Vzz. These counts move charge from anions to cations, so they compare only between sites with like neighbours, and to about 0.03 electron. A positive imbalance makes Vzz more positive, but uneven p orbitals, which aren't counted, often outweigh it.", "The gradient at Ir1 and Ir2 is less sure than the known error says."]}, "run_times": {"this_property": ["r²SCAN single point with electric field gradients (8 atoms, 3,328 k-points): 68 s on 4 vCPUs (Intel Xeon).", "r²SCAN single point with electric field gradients on a coarser k-mesh as a check (8 atoms, 1,568 k-points): 1.7 min on 4 vCPUs (Intel Xeon).", "r²SCAN single point (8 atoms, 784 k-points): 22 s on 4 vCPUs (AMD EPYC).", "Together these used 13 vCPU-minutes."]}}